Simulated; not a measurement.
{"formula": "Gd2YPt2CuIn3", "space_group": "Amm2", "property": "Mössbauer parameters", "of": {"nucleus": "155Gd"}, "method": {"name": "r²SCAN", "program": "dft", "known_error": "In our tests its isomer shifts missed 17 measured ones by 0.02 mm/s on average, of a range of 0.7."}, "notes": ["The parameters are for atoms at rest. Velocities are for the γ ray of 86.5 keV. The coupling is eQVzz, for the ground level's tabulated quadrupole moment Q of +1270 mb (Stone, IAEA, INDC(NDS)-0833, 2021).", "The isomer shift is against a source in SmPd₃, from the density at the nucleus by a straight line that is fitted to the measured shifts of 17 sites. Thirteen of those sites are in closely related silicides, and none is in an oxide. In our tests on three metals, Vzz was 0.4 to 1.6 times the measured one.", "Spin–orbit coupling is left out, which can move the gradients at and beside Gd, Pt and In. In our tests it moved some heavy elements' by next to nothing, and Bi's in Bi₂Se₃ by over half.", "The gradients are those of the magnetic state, whose order, uneven filling of the orbitals or slight distortion can give a site a gradient or an asymmetry that the structure's symmetry forbids.", "The remaining notes are on the crystal's structure and ground state.", "r²SCAN can choose the wrong magnetic order in a metal."], "structure": {"cell": {"a": 3.832, "b": 13.267, "c": 7.639}, "sites": [["Gd", "4d", 0, 0.2072, 0], ["Y", "2a", 0, 0, 0.3796], ["Pt", "4e", 0.5, 0.1664, 0.2928], ["Cu", "2a", 0, 0, 0.7926], ["In", "2b", 0.5, 0, 0.0425], ["In", "4e", 0.5, 0.1242, 0.6681]], "relaxed_in": "r²SCAN", "starting_structure": "a calculated one from the Open Quantum Materials Database"}, "values": {"sites": {"Gd": {"isomer_shift_mm_per_s": 0.36, "quadrupole_coupling_mm_per_s": 4.46, "Vzz_1e21_V_per_m2": 10.1, "asymmetry": 0.28, "Vzz_axis": "towards a neighbouring Cu"}}}, "ground_state": {"method": "r²SCAN", "program": "dft", "energy_above_hull_meV_per_atom": 0, "magnetic_order": "antiferromagnetic"}, "notes_on_the_results": {"notes": ["No hyperfine field is given, since in our tests at Eu and Gd its contact part was 3 to 8 times the whole measured field."]}, "run_times": {"this_property": ["r²SCAN single point with electric field gradients, 2 runs (18 atoms, spin-polarised): 3.7 min (245 k-points) and 5.2 min (576 k-points) on 16 vCPUs (Intel Xeon)."]}}